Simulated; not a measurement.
{"formula": "BaPd(PO4)2", "space_group": "C2/m", "property": "large polarons", "method": {"name": "r²SCAN, by Fröhlich's model and Feynman's solution of it, from the band masses, the Born charges and the vibrations at Γ", "program": "dft", "known_error": "In our tests on six simple semiconductors and halides, the electrons' coupling lay within 20% of the value that follows from measurements in five (listed by Devreese, arXiv:cond-mat/0004497) and was half of it in CuCl (whose measured phonon we took from memory), and holes, edges of d or f bands and compounds of Pb, Bi or Po weren't tested."}, "notes": ["Masses are in electron masses, at the polar phonons' energy from each band edge, and α is the Fröhlich coupling. The model leaves out short-range forces, which can trap a carrier whatever its α.", "Here k is in the reciprocal vectors of the cell that is given.", "The remaining notes are on the crystal's structure and ground state.", "In our tests on compounds of Rh, Ir, Pd, Pt or Au with oxygen or a halogen, the gap in r²SCAN was typically 30 to 50% narrower than HSE06's, which may itself be too wide."], "caution": "Some of these results are doubtful; see the notes after them.", "values": {"electron_frohlich_coupling": 3.87, "electron_polaron_binding_meV": 189, "electron_polaron_mass_m_e": 5.8, "hole_frohlich_coupling": null, "hole_polaron_binding_meV": null, "hole_polaron_mass_m_e": null, "mean_longitudinal_polar_phonon_meV": 47}, "structure": {"cell": {"a": 7.972, "b": 5.216, "c": 7.779, "beta": 95.59}, "sites": [["Ba", "2a", 0, 0, 0], ["Pd", "2c", 0, 0, 0.5], ["P", "4i", 0.3747, 0, 0.6963], ["O", "4i", 0.2471, 0, 0.5371], ["O", "4i", 0.3152, 0, 0.8753], ["O", "8j", 0.0098, 0.2577, 0.3118]], "relaxed_in": "r²SCAN", "starting_structure": "a calculated one from the Open Quantum Materials Database"}, "ground_state": {"method": "r²SCAN", "program": "dft", "energy_above_hull_meV_per_atom": 2, "magnetic_order": "none"}, "notes_on_the_results": {"notes": ["ε∞ is 4.14 and ε₀ is 9.92, and 1/ε∞ − 1/ε₀, as a mean over directions, is 0.139. The longitudinal polar modes that screen most lie between 10 and 140 meV. One mean stands for them only roughly.", "Electrons, at the zone-boundary point k = (0.5, 0.5, 0): the conductivity mass is 1.8, and α uses ⟨√m⟩² = 2.1. Summed over the polar modes, α is 3.87, and with a mean phonon of 46 meV the length √(ħ/2mω) is 6.3 Å. The polaron is bound by 189 meV, and its mass is 5.8. With the band's anisotropy, the coupling adds to the polaron's mass, to first order, as α = 4.96 would in a round band. By direction and band, the masses run from about 0.84 to 11 or more, so one mass stands for them only roughly. The band is no ellipsoid, and by a rough estimate its warping could change the polaron's mass by a tenth to a fifth.", "Holes, at the zone-boundary point k = (1, 0, 0): by our interpolation, one of their bands is flat, or curves the other way, in some direction, so no mass is given, and the model isn't applied.", "Each band within 0.12 eV of an edge is calculated out to 0.4 Å⁻¹ from it, and interpolated smoothly between the calculated directions. The conductivity mass is from the carriers' mean squared speed in those bands, by Boltzmann's weights. Their kT is set to two fifths of the phonons' energy, so that a parabolic band's current would be carried at that energy.", "For the coupling and the range of masses, a band is taken as a parabola in each direction, which understates α and the polaron's mass where it flattens further out. Where it doesn't reach the phonons' energy, the parabola is fitted where it comes nearest to that, and is rough. In the coupling, a split-off band counts by its Boltzmann factor at 300 K, or is left out if it's over 0.04 eV away and flat in some direction. A polaron's mass is the conductivity mass times the factor that Feynman's whole solution gives for the ellipsoid that best fits its band.", "With so narrow a calculated gap, ε∞ and a light band's mass can be far off, and the polarons' values with them."]}, "run_times": {"this_property": ["r²SCAN DFPT Γ-point phonons, permittivity and Born charges with their ground state (12 atoms, 96 k-points, further k-points of its own for the field's response): 31 s on 16 vCPUs (Intel Xeon).", "r²SCAN single point with band energies, 2 runs (12 atoms, 64 k-points): 6 s (bands at 105 k-points) and 11 s (bands at 189 k-points) on 16 vCPUs (Intel Xeon).", "r²SCAN single point with band energies (12 atoms, 64 k-points, bands at 16 k-points): 14 s on 4 vCPUs (Intel Xeon).", "Together these used 14 vCPU-minutes."]}}